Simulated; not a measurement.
{"film": "Mo", "face": "Mo(111)", "precursor": "MoO2(acac)2", "co_reactants": ["Al(CH3)3"], "abbreviations": {"Hacac": "acetylacetone (enol), C5H8O2", "acac": "acetylacetonate, C5H7O2"}, "about": "A calculated cycle of thermal atomic layer deposition (ALD), in growth on one face of the film itself, so it says nothing of nucleation on another material. Its values are calculated, and use a measurement only where they say so. The precursor and the process may never have been tried, and volatility wasn't calculated. * marks an adsorbed species, (g) a gas and (s) a solid. Formulas show which atoms are joined, and no multiple bonds.", "caveat": "In rev-vdW-DF2's tests of this slab with Cl, CO and an adatom, a finer k-mesh than the energies' moved an energy of adsorption by up to 0.03 eV (1.5%), a wider cell (where the site was the same) by 0.010 eV (0.6%), and more held layers by 0.06 eV (3.7%), where the percentages are of those energies' mean size.", "series": ["Thermal ALD on Mo(111) with Al(CH3)3, in which the metal's precursor changes", "Thermal ALD on Mo(111) from MoO2(acac)2, in which the co-reactant changes", "Thermal ALD from MoO2(acac)2 and Al(CH3)3, in which the film or its face changes"], "conditions": "MoO2(acac)2 at 10 Pa for 2 s, then Al(CH3)3 at 100 Pa for 10 s, each followed by 5 s in vacuum. Single Al(CH3)3 units are in equilibrium with larger molecules, which are taken to land as such units with no barrier.", "method": {"slab": "The slab was cut from the crystal at rev-vdW-DF2's lattice (a = 3.149 Å), and is 9.7 Å thick, with its lowest 50% of atoms held. In rev-vdW-DF2 its surface energy is 8% above that of the lowest face that was tried, (110).", "dft": "Plane-wave PAW DFT in our DFT code. Each adsorbed fragment and each step was calculated alone on a slab about 11 to 14 Å wide. Learned potentials proposed poses and paths, and rev-vdW-DF2 gave the structures and the adsorbates' harmonic vibrations. r²SCAN+rVV10, optB88-vdW and RPBE are single points on those. optB88-vdW is close kin to rev-vdW-DF2, so their agreement shows little. RPBE has no dispersion, and can leave a molecule unbound on those structures, which acts as a false barrier to its landing, so its kinetics means little for bulky precursors.", "network": "The steps were listed by rule: the loss of each ligand, the scissions of small fragments, chosen transfers of H and of ligands, and the ways to volatile products. A step outside that list may be faster. A metal complex or silane that any of our cycles doses is taken only in the pose in which it lands, even where a step makes it on the face. Some have a form that is lower by 0.2 to about 2 eV, so such a step can be far too slow. A larger ligand breaks down only by the one or two routes that a rough search with the learned potential PET-MAD found easiest, and takes H in one order. That choice matters: for one Ru precursor, adding other cycles' carbon fragments cut the growth 7 to 600 times, and the precursor's own deposition thousands of times. The co-reactant by itself runs on all this cycle's steps, which depend on the precursor's ligands, so its own deposit, and whether growth counts as self-limited, can differ greatly between cycles on one face.", "rates": "Harmonic transition-state theory, on the adsorbates' own modes less a saddle's lowest, with those under 50 cm⁻¹ raised to that, and ideal gases with their full entropy. There's no tunnelling, and equivalent paths count once. Diffusion and a molecule's landing in its adsorbed state are assumed to have no barrier. An atom joins or leaves a solid, with no barrier, as a bare adatom. On a flat face a lone one usually lies well above the solid, so the last ligand may leave more easily at a real step or island. A metal atom can also do so with one of the face's O, as at a kink, and in a further run with one halogen. Either can give etching, which may or may not be real. Where DFT's layers of a compound film's own elements, or of Al or Zn, gather into islands, atoms also pass straight between those and the solids, which can speed etching as well as growth, though a step's values are a lone adatom's. Other atoms first have to leave theirs.", "simulation": "Our own mean-field rate equations, with 15 sites a nm² and nothing fitted to measurements, ran from the clean face for up to 100 cycles. Residues can go on building up for thousands, so even a growth that isn't marked as still changing may later fall, or stop. By-products never return, one with a metal, Si or B but no C or H leaves no faster than its vapour pressure in that functional allows (where it isn't also a reactant, and the calculated solids and 100 Pa of O2 can make it up; RPBE's is often many powers of ten above the others', and can give false etching), and the face keeps its structure. In a cycle, residues stay on top and block the face, and a solid that their chemical potentials favour is only noted. The precursor was also run by itself, on the steps that all its cycles on this face share, and once more with its metal's carbides, nitrides, oxides and phosphides free to grow and one atomic layer of the film within reach. Any carbon of its own can also become graphite, with no barrier, in a third such run, and in no other. In those three its own O, and its N except on a nitride, are crowded as its other fragments are. No other solid has a surface of its own, so the model can miss the growth of an oxide that ends a real window. The cycles ended sooner only where they repeated exactly, or were very slow to integrate. Any others are marked as still changing if their deposit varied by over 5% plus 0.005 atoms a nm² in the last 30, unless they swing. A swing's mean can depend on the time steps. Bare foreign adatoms that are under 1e-20 a site name no solid, unless the face also holds islands of them, or bare carbon chains.", "crowding": "A fragment's binding weakens as in DFT's layers of it, or of one with the same two or more atoms other than H, and steeply beyond the densest, which a small cell can make too sharp for a large ligand. Any other, and NH3, is raised by the layer's spreading pressure times its van der Waals footprint, and if it's volatile by at most its binding. Any attraction in DFT's layers is left out, unless single atoms gather into islands. A gas with a calculated vapour pressure counts as volatile above 1e-4 Pa, a sharp switch that can itself start or stop the growth. Only this cycle's own layers lend their curves, so another cycle on this face may crowd the same fragment differently. A molecule that may lie on top of the layer takes almost no room, so one that evaporates slowly can pile up past a layer. A metal complex's saddle is raised as its reactants are, and any other by the mean of its two sides. There are no hydrogen bonds between unlike species, so NH3 and H2O are hindered too much. In 5678 of our rev-vdW-DF2 calculations of a fragment or a saddle in a layer of another, made after this rule was chosen, the mean rise was 0.52 eV, and 0.80 eV by this rule, whose mean error was 0.50 eV (77% of the rises' mean size). 40% of those layers were of O, CO, Cl or F, and 75% on pure metals. A full layer can jam, since a step's products need their whole size in it, which can give a false lack of growth. Growth can be very sensitive to those sizes: making one residue 7% smaller cut one cycle's a hundredfold, and giving fragments that differ only in H their own sizes, in place of one, moved some onsets by over 200 K, in several functionals alike. The model also assumes that H crowds only H, that bare metal atoms crowd only each other, that a co-reactant's own O, N, halogen, Si, B, Al or Zn species crowd only each other (but for O beside a halide or oxide precursor), and that all the rest crowd each other. In DFT's layers those groups do crowd each other. The assumption stands in for a real layer's defects and for reactions on top of it, so the groups' amounts can add up to more than a real face holds. One further run has a single group. Where a layer was calculated in two cells, and its lone fragment binds more strongly in the wider one than in the narrower, that gain is left out, as is any smaller repulsion. MoO and MoOH take MoO2's curve, scaled by their footprints."}, "checks_against_measurements": ["This model missed our pass mark against published processes (70% of each outcome right, and temperatures within 50 K, better than guessing their median and 75% in order). So did an earlier version, whose cases guided its changes. It ran at its own doses, on flat faces, and is fitted to no case, but wasn't built blind to any. Growth counted, self-limited or not, at any temperature that the paper tried, unless one foreign solid stayed favoured. The figures are rev-vdW-DF2's. Its new cases are too few for a pass. Of 6 processes that grew the metal, it grew it in 3, but all of those are just old cases with one more dose. In 6 that grew an oxide or a nitride, it grew no metal, but nothing else either. For 7 precursors, its temperatures of decomposition were a mean 219 K from the published ones (42% of the absolute temperature; +162 K with its sign), or 120 K (23%; +40 K) if their carbon can become graphite, against 85 K for guessing their median. Many of the published ones are only upper bounds, and one is disputed. On the old cases, which are no test of the changes, it grew the metal in 19 of the 24 that did (RPBE in 4, and rev-vdW-DF2 in 2 if every adsorbate crowds every other), and wrongly in 3 of the 11 that didn't. It was off by 78 K (16%; +58 K) in 18 lowest reported temperatures of growth, against 47 K for guessing, and by 267 K (50%; +255 K) in 8 of decomposition, or 126 K (24%; +37 K) with graphite, against 86 K. Temperatures outside 50 to 650 °C count as those ends, and without graphite 9 of the 15 precursors didn't decompose below 650 °C. Most of the processes that grew the metal burn the ligands of Ru, Rh or Ir, and none confirms the model's growth from a chloride, or of a silicide or an aluminide.", "The model also missed our pass mark on published processes for Co, Cu, Ni, Pt, W and four nitrides, with no silicide or aluminide among them. They were listed beforehand, but the model was then changed after runs on closely related cycles, and a few weren't calculated. In rev-vdW-DF2 it grew the metal in 13 of 15 that did (7 if every adsorbate crowds every other, and 4 in RPBE), though two of those were only a Cu precursor's own decomposition. The count stayed at 13 until more of nitrogen's steps were added, which made it 14, but that came after these results had been seen, so the gain is no test. It grew the metal in just 2 of 12 more that had been set aside as poorer tests. It grew a conducting nitride in 2 of 10 that did, and only from 450 °C. Of 28 that gave an oxide, another nitride or nothing, it wrongly grew the conductor in 11 (4 with that crowding), and nothing in 14. With O₂ or O₃ as the only co-reactant, all 12 processes of Co, Cu, Ni and W really gave oxides, but it gave the metal in 7. It was off by a mean 122 K (23% of the absolute temperature; +89 K with its sign) in 11 lowest reported temperatures of growth, most of all on the nitrides, against 79 K for guessing their median. In 11 temperatures of decomposition, many only bounds and none on Cu or Ni, it was off by 264 K (51%; +264 K), or 135 K (26%; +84 K) with graphite, against 66 K. Those figures count as 650 °C the 2 that didn't grow below that, and the 7 that didn't decompose (1 with graphite).", "Against the tabulated enthalpies of 26 whole reactions of 12 precursors (halides, carbonyls and RuO₄), for each molecule of precursor, the mean absolute error was 1.57 eV (47% of the mean size) in rev-vdW-DF2, 1.59 (47%) in r²SCAN+rVV10, 1.94 (57%) in optB88-vdW and 1.76 (52%) in RPBE. Every one was too far uphill in every method, so the methods' spread doesn't show this error. VASP repeated three of them in all but RPBE, and was a further 0.05 to 0.36 eV uphill (2% to 13% of the error). In rev-vdW-DF2, 93 differences between them of over 0.3 eV (5.1 on average) were 15% off, and 95% had the right sign. So rev-vdW-DF2 missed our pass mark (0.5 eV and 15%). For 3 that burn two precursors' ligands, the mean absolute error was 5.53 eV (8.9% of the mean size) in rev-vdW-DF2, 4.46 (7.1%) in r²SCAN+rVV10, 5.67 (9.1%) in optB88-vdW and 4.88 (7.8%) in RPBE. So rev-vdW-DF2 missed our pass mark (the same).", "Against 15 barriers of small molecules on Ru, Rh, Ir and NiAl, derived from measurements (three are those of functionals that match molecular beams, one of them RPBE), the mean absolute error was 0.41 eV (46% of the mean size) in rev-vdW-DF2, 0.50 (55%) in r²SCAN+rVV10, 0.35 (39%) in optB88-vdW and 0.16 (18%) in RPBE. On average rev-vdW-DF2 put the 7 from the gas 0.56 eV (77%) too low, the 5 splittings on the surface 0.29 eV (31%) too low and the 3 recombinations 0.28 eV (22%) too high. In rev-vdW-DF2, 29 differences between them of over 0.2 eV (0.87 on average) were 58% off, and 86% had the right sign. So rev-vdW-DF2 missed our pass mark (0.2 eV and 25%, with differences under 50% off and 85% right in sign). RPBE met it. Trends between faces are barely tested. No measured case had a halogen, a precursor or a large ligand, or was on Mo or a silicide.", "Against 9 binding energies of H, O and small molecules on Ru, Rh and Ir, derived from measurements, the mean absolute error was 0.33 eV (29% of the mean size) in rev-vdW-DF2, 0.49 (43%) in r²SCAN+rVV10, 0.33 (29%) in optB88-vdW and 0.29 (25%) in RPBE. In rev-vdW-DF2, all of them were too strong. RPBE's error is mostly that of NH₃ and two alkanes, which it binds too weakly or not at all. In rev-vdW-DF2, 7 differences between them of over 0.2 eV (0.61 on average) were 25% off, and 100% had the right sign. So rev-vdW-DF2 missed our pass mark (0.2 eV and 25%, with differences under 50% off and 85% right in sign). Trends between faces are barely tested. No measured case had a halogen, a precursor or a large ligand, or was on Mo or a compound."], "this_network": {"fragments": 92, "steps": {"with a saddle": 162, "with no saddle on their lowest proposed path": 3, "with an estimated top": 5, "dropped, since a fragment of theirs falls apart by itself": 1, "left out for want of a value": 1}, "layers": 15, "left_out": ["Mo(acac)2* + O* → Mo(CH3C(O)CHC(CH2)O)(acac)* + OH*"]}, "how_steps_are_given": "Each functional's list is the reaction energy and the barrier (electronic, in eV), and log10 of the rate constant per second at 200, 300 and 400 °C. All are for the bare face, and count from reactants that lie apart, so crowding changes them. A rate is the constant times each reactant's coverage, and a landing's is for one site at its dose's pressure. The bonds and the prefactor are rev-vdW-DF2's, and the prefactor goes with the electronic barrier at 300 °C. The lists of fastest steps rank only scissions, chosen transfers and desorption, and not additions or most other reverse steps, which may be faster.", "cycle": {"simulation": "rev-vdW-DF2's at 400 °C", "outcome": "no growth of Mo, with solid C favoured", "route": "A closed route for one unit of film, which doesn't run at any useful rate. It's pieced together from the commonest steps in any of that simulation's cycles, with a preference for taking up a co-reactant and for ordinary by-products.", "net": {"reaction": "MoO2(acac)2(g) + 3/4 Al(CH3)3(g) → Mo(s) + 3/4 Al(acac)(CH3)2(g) + 1/2 CH2CCHCCH(g) + 9/2 HCHO(g)", "electronic energy, and free energy at 200, 300 and 400 °C with each gas at 1 bar, in eV": {"rev-vdW-DF2": [6.92, 3.44, 2.8, 2.17], "r²SCAN+rVV10": [7.53, 4.05, 3.41, 2.78], "optB88-vdW": [7.03, 3.54, 2.91, 2.28], "RPBE": [5.99, 2.5, 1.86, 1.23]}, "agreement": "The functionals agree on the sign at 300 °C, where they differ by up to 1.55 eV, or 56% of its mean size.", "by_other_methods": {"about": "Enthalpy at 298 K, partly from measurement. The gases and the solid's free atoms are in each method, in Gaussians, with rev-vdW-DF2's vibrations. The atoms condense by their elements' measured enthalpies of sublimation (CRC Handbook, 2000), and a compound forms from its elements in rev-vdW-DF2. It has no spin–orbit coupling, whose lowering of a heavy atom would put deposition further downhill. No rate or simulation uses it. Against the tabulated enthalpies of 12 reductions of gaseous halides and oxides by H₂, the mean absolute error was 0.46 eV (20% of the mean size) in ωB97M-V, 0.55 (23%) in ωB97M(2) and 0.35 (15%) in CCSD(T). So ωB97M-V missed our pass mark (0.5 eV and 15%). On the 26 reactions by which the slabs' methods were checked, the mean absolute error was 0.72 eV (21% of the mean size) in ωB97M-V, 0.85 (25%) in ωB97M(2) and 0.32 (9.4%) in CCSD(T). On the 3 that burn ligands, the mean absolute error was 1.68 eV (2.7% of the mean size) in ωB97M-V, 1.68 (2.7%) in ωB97M(2) and 0.32 (2.1%) in CCSD(T) (on the 1 that gave a value). No scored case had Rh or Ir.", "enthalpy_at_25_°C_eV": {"CCSD(T)": 5.24, "ωB97M-V": 4.87, "ωB97M(2)": 5.85}}}, "doses": [{"dose": "MoO2(acac)2", "sum": "MoO2(acac)2(g) + 3/2 Al(CH3)* + 3/8 Al* → Mo(s) + 3/4 Al(acac)(CH3)2(g) + 9/8 AlO* + 1/2 CH2CCHCCH(g) + 27/8 HCHO(g) + 3/16 C2*", "steps": [{"step": "MoO2(acac)2(g) → MoO2(acac)2*", "rev-vdW-DF2": [-6.98, 0.0, 3.7, 3.6, 3.6], "r²SCAN+rVV10": [-7.83, 0.0, 3.7, 3.6, 3.6], "optB88-vdW": [-6.87, 0.0, 3.7, 3.6, 3.6], "RPBE": [-3.45, 0.0, 3.7, 3.6, 3.6]}, {"step": "MoO2(acac)2* → MoO2(acac)* + acac*", "note": "Its lowest proposed path had no saddle. Any further barrier is the height of a pose on that path over the lowest one.", "rev-vdW-DF2": [-1.28, 0.2, 10.1, 10.6, 11.0], "r²SCAN+rVV10": [-1.36, 0.17, 10.3, 10.8, 11.1], "optB88-vdW": [-1.16, 0.17, 10.4, 10.9, 11.2], "RPBE": [-0.98, 0.15, 10.6, 11.0, 11.3], "log10_prefactor": 12.3}, {"step": "MoO2(acac)* → MoO2* + acac*", "note": "Its lowest proposed path only rose, with no saddle, so the barrier is a lower bound for that path.", "rev-vdW-DF2": [-0.58, 0.55, 7.5, 8.5, 9.2], "r²SCAN+rVV10": [-0.59, 0.65, 6.5, 7.6, 8.5], "optB88-vdW": [-0.58, 0.5, 8.1, 9.0, 9.6], "RPBE": [-0.68, 0.45, 8.6, 9.4, 10.0], "log10_prefactor": 13.4}, {"step": "acac* → CH3C(O)CHC(CH2)O* + H*", "times": "5/4", "rev-vdW-DF2": [-0.37, 0.37, 10.1, 10.5, 10.8], "r²SCAN+rVV10": [-0.5, 0.35, 10.2, 10.6, 10.9], "optB88-vdW": [-0.38, 0.43, 9.4, 10.0, 10.3], "RPBE": [-0.26, 0.55, 8.1, 8.9, 9.4], "bonds_at_the_saddle": "C–H 1.55 Å", "log10_prefactor": 13.7}, {"step": "CH3C(O)CHC(CH2)O* → CH2C(O)CHC(CH2)O* + H*", "times": "5/4", "rev-vdW-DF2": [-0.37, 0.24, 11.1, 11.3, 11.5], "r²SCAN+rVV10": [-0.45, 0.22, 11.2, 11.4, 11.6], "optB88-vdW": [-0.3, 0.31, 10.3, 10.7, 10.9], "RPBE": [-0.35, 0.35, 9.9, 10.4, 10.7], "bonds_at_the_saddle": "C–H 1.51 Å", "log10_prefactor": 13.4}, {"step": "CH2C(O)CHC(CH2)O* → CH2CCHC(CH2)O* + O*", "times": "1/2", "rev-vdW-DF2": [-0.87, 0.75, 5.4, 6.8, 7.8], "r²SCAN+rVV10": [-0.9, 0.88, 4.1, 5.6, 6.8], "optB88-vdW": [-0.89, 0.75, 5.5, 6.9, 7.8], "RPBE": [-0.63, 0.7, 6.0, 7.3, 8.2], "bonds_at_the_saddle": "C–O 1.91 Å", "log10_prefactor": 13.4}, {"step": "CH2C(O)CHC(CH2)O* → CH2C(O)CHC(CH)O* + H*", "times": "3/4", "rev-vdW-DF2": [0.02, 0.93, 4.6, 6.1, 7.1], "r²SCAN+rVV10": [0.0, 1.04, 3.5, 5.1, 6.3], "optB88-vdW": [0.04, 1.01, 3.8, 5.4, 6.5], "RPBE": [0.04, 0.99, 3.9, 5.5, 6.7], "bonds_at_the_saddle": "C–H 1.63 Å", "log10_prefactor": 14.3}, {"step": "CH2C(O)CHC(CH)O* → CH2C(O)CHC(C)O* + H*", "times": "3/4", "rev-vdW-DF2": [-0.79, 0.28, 11.2, 11.5, 11.7], "r²SCAN+rVV10": [-0.91, 0.26, 11.4, 11.6, 11.8], "optB88-vdW": [-0.64, 0.46, 9.3, 9.9, 10.3], "RPBE": [-0.56, 0.54, 8.3, 9.1, 9.7], "bonds_at_the_saddle": "C–H 1.49 Å", "log10_prefactor": 13.9}, {"step": "CH2C(O)CHC(C)O* → CHC(O)CHC(C)O* + H*", "times": "3/4", "rev-vdW-DF2": [0.12, 1.17, 2.6, 4.5, 5.9], "r²SCAN+rVV10": [0.09, 1.28, 1.4, 3.5, 5.0], "optB88-vdW": [0.12, 1.17, 2.6, 4.5, 5.9], "RPBE": [0.16, 1.23, 2.0, 4.0, 5.4], "bonds_at_the_saddle": "C–H 1.85 Å", "log10_prefactor": 14.8}, {"step": "CHC(O)CHC(C)O* → CC(O)CHC(C)O* + H*", "times": "3/4", "rev-vdW-DF2": [0.1, 0.91, 5.3, 6.7, 7.7], "r²SCAN+rVV10": [0.07, 0.96, 4.8, 6.3, 7.4], "optB88-vdW": [0.19, 1.04, 3.9, 5.6, 6.8], "RPBE": [0.29, 1.05, 3.7, 5.4, 6.6], "bonds_at_the_saddle": "C–H 1.41 Å", "log10_prefactor": 14.7}, {"step": "CC(O)CHC(C)O* → CC(O)CHCO* + C*", "times": "3/4", "rev-vdW-DF2": [-0.14, 0.93, 4.2, 5.8, 7.0], "r²SCAN+rVV10": [-0.16, 0.97, 3.8, 5.5, 6.7], "optB88-vdW": [-0.19, 1.03, 3.1, 5.0, 6.3], "RPBE": [-0.33, 0.82, 5.4, 6.8, 7.8], "bonds_at_the_saddle": "C–C 2.05 Å", "log10_prefactor": 14.0}, {"step": "CH2CCHC(CH2)O* → CH2CCHCCH2* + O*", "times": "1/2", "rev-vdW-DF2": [-0.55, 0.88, 4.3, 5.9, 7.0], "r²SCAN+rVV10": [-0.54, 1.01, 3.0, 4.8, 6.1], "optB88-vdW": [-0.5, 0.92, 4.0, 5.6, 6.7], "RPBE": [-0.46, 0.77, 5.5, 6.9, 7.9], "bonds_at_the_saddle": "C–O 1.84 Å", "log10_prefactor": 13.6}, {"step": "CC(O)CHCO* → CHC(C)O* + CO*", "times": "3/4", "rev-vdW-DF2": [-0.12, 0.75, 5.5, 6.8, 7.8], "r²SCAN+rVV10": [-0.16, 0.75, 5.5, 6.8, 7.8], "optB88-vdW": [-0.04, 0.83, 4.7, 6.2, 7.2], "RPBE": [-0.1, 0.8, 5.0, 6.4, 7.4], "bonds_at_the_saddle": "C–C 1.81 Å", "log10_prefactor": 13.5}, {"step": "CH2CCHCCH2* → CH2CCHCCH* + H*", "times": "1/2", "rev-vdW-DF2": [-0.4, 0.34, 10.5, 10.9, 11.2], "r²SCAN+rVV10": [-0.49, 0.34, 10.5, 10.9, 11.2], "optB88-vdW": [-0.21, 0.46, 9.2, 9.8, 10.3], "RPBE": [-0.12, 0.54, 8.4, 9.1, 9.7], "bonds_at_the_saddle": "C–H 1.50 Å", "log10_prefactor": 13.9}, {"step": "CH2CCHCCH* → CH2CCHCCH(g)", "times": "1/2", "rev-vdW-DF2": [5.31, 5.31, -36.7, -26.7, -19.8], "r²SCAN+rVV10": [5.79, 5.79, -41.8, -31.0, -23.4], "optB88-vdW": [4.93, 4.93, -32.7, -23.4, -17.0], "RPBE": [3.68, 3.68, -19.3, -12.4, -7.6], "log10_prefactor": 19.9}, {"step": "CHC(C)O* → CC(C)O* + H*", "times": "3/4", "rev-vdW-DF2": [0.38, 1.23, 1.1, 3.2, 4.6], "r²SCAN+rVV10": [0.3, 1.25, 0.8, 3.0, 4.5], "optB88-vdW": [0.39, 1.27, 0.6, 2.8, 4.3], "RPBE": [0.46, 1.36, -0.3, 2.0, 3.7], "bonds_at_the_saddle": "C–H 1.60 Å", "log10_prefactor": 13.9}, {"step": "MoO2* → MoO* + O*", "rev-vdW-DF2": [0.47, 1.13, 1.3, 3.4, 4.8], "r²SCAN+rVV10": [0.54, 1.25, 0.0, 2.3, 3.9], "optB88-vdW": [0.49, 1.12, 1.4, 3.5, 4.9], "RPBE": [0.42, 0.93, 3.4, 5.1, 6.3], "bonds_at_the_saddle": "Mo–O 2.90 Å", "log10_prefactor": 13.3}, {"step": "Al(CH3)* → Al* + CH3*", "times": "3/4", "rev-vdW-DF2": [-0.21, 0.26, 10.7, 11.2, 11.5], "r²SCAN+rVV10": [-0.26, 0.33, 9.9, 10.5, 11.0], "optB88-vdW": [-0.2, 0.21, 11.2, 11.6, 11.9], "RPBE": [-0.09, 0.2, 11.3, 11.6, 11.9], "bonds_at_the_saddle": "Al–C 3.51 Å", "log10_prefactor": 13.4}, {"step": "Al(CH3)* + CH3* → Al(CH3)2*", "times": "3/4", "rev-vdW-DF2": [0.05, 0.42, 7.7, 8.5, 9.1], "r²SCAN+rVV10": [0.08, 0.44, 7.4, 8.3, 8.9], "optB88-vdW": [0.03, 0.42, 7.7, 8.5, 9.1], "RPBE": [-0.02, 0.45, 7.4, 8.3, 8.9], "bonds_at_the_saddle": "Al–C 2.45 Å", "log10_prefactor": 12.2}, {"step": "Al(CH3)2* + acac* → Al(acac)(CH3)2*", "times": "3/4", "rev-vdW-DF2": [0.05, 0.61, 6.1, 7.3, 8.1], "r²SCAN+rVV10": [0.07, 0.7, 5.2, 6.5, 7.5], "optB88-vdW": [0.01, 0.53, 6.9, 8.0, 8.7], "RPBE": [0.09, 0.5, 7.3, 8.3, 8.9], "bonds_at_the_saddle": "Al–O 2.89 Å", "log10_prefactor": 12.6}, {"step": "Al(acac)(CH3)2* → Al(acac)(CH3)2(g)", "times": "3/4", "rev-vdW-DF2": [3.43, 3.43, -16.5, -10.1, -5.6], "r²SCAN+rVV10": [4.0, 4.0, -22.6, -15.1, -9.8], "optB88-vdW": [3.23, 3.23, -14.5, -8.4, -4.1], "RPBE": [1.15, 1.15, 7.8, 10.0, 11.5], "log10_prefactor": 20.1}, {"step": "MoO* → Mo(s) + O*, as at a kink, with no saddle by assumption", "reaction_energy_eV": {"rev-vdW-DF2": -0.01, "r²SCAN+rVV10": -0.02, "optB88-vdW": 0.01, "RPBE": 0.3}}, {"step": "CC(C)O* + O* → CC(O)CO*", "times": "3/4", "rev-vdW-DF2": [0.86, 1.67, -5.0, -1.9, 0.3], "r²SCAN+rVV10": [0.88, 1.79, -6.3, -2.9, -0.6], "optB88-vdW": [0.85, 1.66, -4.8, -1.8, 0.4], "RPBE": [0.7, 1.54, -3.6, -0.8, 1.3], "bonds_at_the_saddle": "C–O 1.91 Å", "log10_prefactor": 12.8}, {"step": "CC(O)CO* → CCO* + CO*", "times": "3/4", "rev-vdW-DF2": [-0.69, 0.6, 7.4, 8.5, 9.3], "r²SCAN+rVV10": [-0.59, 0.63, 7.2, 8.3, 9.1], "optB88-vdW": [-0.62, 0.63, 7.1, 8.2, 9.0], "RPBE": [-0.91, 0.51, 8.4, 9.3, 9.9], "bonds_at_the_saddle": "C–C 1.88 Å", "log10_prefactor": 13.8}, {"step": "CCO* → CO* + C*", "times": "9/16", "rev-vdW-DF2": [0.58, 0.72, 5.8, 7.1, 8.0], "r²SCAN+rVV10": [0.63, 0.75, 5.5, 6.9, 7.8], "optB88-vdW": [0.54, 0.69, 6.2, 7.4, 8.3], "RPBE": [0.52, 0.65, 6.6, 7.7, 8.6], "bonds_at_the_saddle": "C–C 2.15 Å", "log10_prefactor": 13.5}, {"step": "CCO* → C2* + O*", "times": "3/16", "rev-vdW-DF2": [-1.1, 0.66, 6.5, 7.6, 8.5], "r²SCAN+rVV10": [-1.18, 0.64, 6.6, 7.8, 8.6], "optB88-vdW": [-1.12, 0.63, 6.7, 7.9, 8.7], "RPBE": [-0.87, 0.75, 5.5, 6.8, 7.8], "bonds_at_the_saddle": "C–O 1.70 Å", "log10_prefactor": 13.4}, {"step": "Al* + O* → AlO*", "times": "9/8", "rev-vdW-DF2": [-0.02, 0.71, 5.6, 6.9, 7.8], "r²SCAN+rVV10": [-0.01, 0.88, 3.7, 5.3, 6.5], "optB88-vdW": [-0.08, 0.66, 6.1, 7.3, 8.2], "RPBE": [-0.14, 0.35, 9.4, 10.0, 10.5], "bonds_at_the_saddle": "Al–O 2.80 Å", "log10_prefactor": 13.1}, {"step": "C* + O* → CO*", "times": "21/16", "rev-vdW-DF2": [0.9, 1.55, -2.9, -0.1, 1.9], "r²SCAN+rVV10": [0.99, 1.65, -4.0, -1.0, 1.2], "optB88-vdW": [0.9, 1.55, -3.0, -0.1, 1.9], "RPBE": [0.62, 1.44, -1.8, 0.8, 2.7], "bonds_at_the_saddle": "C–O 1.76 Å", "log10_prefactor": 13.5}, {"step": "CO* + H* → HCO*", "times": "27/8", "rev-vdW-DF2": [0.59, 0.68, 5.5, 6.7, 7.6], "r²SCAN+rVV10": [0.62, 0.72, 5.1, 6.4, 7.4], "optB88-vdW": [0.56, 0.71, 5.2, 6.5, 7.5], "RPBE": [0.56, 0.67, 5.6, 6.8, 7.7], "bonds_at_the_saddle": "C–H 1.41 Å", "log10_prefactor": 12.8}, {"step": "HCO* + H* → HCHO*", "times": "27/8", "rev-vdW-DF2": [-0.05, 0.5, 7.3, 8.3, 9.0], "r²SCAN+rVV10": [0.0, 0.57, 6.6, 7.7, 8.5], "optB88-vdW": [-0.11, 0.5, 7.4, 8.4, 9.0], "RPBE": [-0.05, 0.53, 7.0, 8.1, 8.8], "bonds_at_the_saddle": "C–H 1.63 Å", "log10_prefactor": 12.7}, {"step": "HCHO* → HCHO(g)", "times": "27/8", "rev-vdW-DF2": [2.2, 2.2, -5.7, -1.8, 0.9], "r²SCAN+rVV10": [2.46, 2.46, -8.5, -4.1, -1.0], "optB88-vdW": [2.19, 2.19, -5.7, -1.7, 1.0], "RPBE": [1.49, 1.49, 1.8, 4.4, 6.2], "log10_prefactor": 17.5}]}, {"dose": "Al(CH3)3", "sum": "3/4 Al(CH3)3(g) + 9/8 AlO* + 3/16 C2* → 3/2 Al(CH3)* + 3/8 Al* + 9/8 HCHO(g)", "steps": [{"step": "Al(CH3)3(g) → Al(CH3)3*", "times": "3/4", "rev-vdW-DF2": [-3.1, 0.0, 5.0, 4.9, 4.9], "r²SCAN+rVV10": [-3.61, 0.0, 5.0, 4.9, 4.9], "optB88-vdW": [-2.94, 0.0, 5.0, 4.9, 4.9], "RPBE": [-1.87, 0.0, 5.0, 4.9, 4.9]}, {"step": "Al(CH3)3* → Al(CH3)2* + CH3*", "times": "3/4", "rev-vdW-DF2": [0.03, 0.44, 8.3, 9.0, 9.6], "r²SCAN+rVV10": [0.02, 0.44, 8.3, 9.0, 9.6], "optB88-vdW": [0.05, 0.47, 8.0, 8.8, 9.4], "RPBE": [0.05, 0.52, 7.4, 8.3, 9.0], "bonds_at_the_saddle": "Al–C 2.61 Å", "log10_prefactor": 12.9}, {"step": "Al(CH3)2* → Al(CH3)* + CH3*", "times": "3/4", "rev-vdW-DF2": [-0.05, 0.37, 8.7, 9.4, 9.8], "r²SCAN+rVV10": [-0.08, 0.36, 8.8, 9.5, 9.9], "optB88-vdW": [-0.03, 0.39, 8.5, 9.2, 9.7], "RPBE": [0.02, 0.46, 7.8, 8.6, 9.2], "bonds_at_the_saddle": "Al–C 2.45 Å", "log10_prefactor": 12.6}, {"step": "AlO* → Al* + O*", "times": "9/8", "rev-vdW-DF2": [0.02, 0.73, 5.3, 6.6, 7.6], "r²SCAN+rVV10": [0.01, 0.89, 3.5, 5.2, 6.4], "optB88-vdW": [0.08, 0.74, 5.2, 6.6, 7.5], "RPBE": [0.14, 0.49, 7.9, 8.8, 9.4], "bonds_at_the_saddle": "Al–O 2.80 Å", "log10_prefactor": 13.0}, {"step": "C2* → 2 C*", "times": "3/16", "rev-vdW-DF2": [0.78, 2.05, -8.8, -5.0, -2.3], "r²SCAN+rVV10": [0.82, 2.1, -9.3, -5.4, -2.7], "optB88-vdW": [0.76, 1.94, -7.6, -4.0, -1.5], "RPBE": [0.76, 1.92, -7.4, -3.8, -1.3], "bonds_at_the_saddle": "C–C 3.21 Å", "log10_prefactor": 13.1}, {"step": "Al* + CH3* → Al(CH3)*", "times": "3/4", "rev-vdW-DF2": [0.21, 0.46, 8.6, 9.5, 10.2], "r²SCAN+rVV10": [0.26, 0.58, 7.3, 8.5, 9.3], "optB88-vdW": [0.2, 0.4, 9.3, 10.1, 10.6], "RPBE": [0.09, 0.29, 10.4, 11.0, 11.4], "bonds_at_the_saddle": "Al–C 3.51 Å", "log10_prefactor": 13.6}, {"step": "CH3* → CH2* + H*", "times": "3/4", "rev-vdW-DF2": [-0.08, 0.7, 6.7, 7.8, 8.6], "r²SCAN+rVV10": [-0.08, 0.77, 6.0, 7.2, 8.1], "optB88-vdW": [-0.07, 0.77, 6.0, 7.2, 8.0], "RPBE": [-0.05, 0.77, 6.0, 7.2, 8.0], "bonds_at_the_saddle": "C–H 1.61 Å", "log10_prefactor": 13.9}, {"step": "C* + H* → CH*", "times": "3/8", "rev-vdW-DF2": [-0.03, 0.75, 5.6, 7.0, 7.9], "r²SCAN+rVV10": [0.04, 0.82, 4.9, 6.4, 7.4], "optB88-vdW": [-0.02, 0.82, 4.9, 6.4, 7.4], "RPBE": [0.0, 0.77, 5.4, 6.8, 7.8], "bonds_at_the_saddle": "C–H 1.49 Å", "log10_prefactor": 13.6}, {"step": "CH* + H* → CH2*", "times": "3/8", "rev-vdW-DF2": [0.5, 0.77, 4.8, 6.3, 7.2], "r²SCAN+rVV10": [0.56, 0.82, 4.3, 5.8, 6.9], "optB88-vdW": [0.43, 0.84, 4.1, 5.6, 6.7], "RPBE": [0.35, 0.78, 4.7, 6.1, 7.1], "bonds_at_the_saddle": "C–H 1.43 Å", "log10_prefactor": 13.0}, {"step": "CH2* + O* → HCHO*", "times": "9/8", "rev-vdW-DF2": [0.97, 1.56, -4.0, -1.0, 1.0], "r²SCAN+rVV10": [1.01, 1.69, -5.4, -2.2, 0.1], "optB88-vdW": [0.95, 1.5, -3.4, -0.5, 1.4], "RPBE": [0.79, 1.38, -2.1, 0.5, 2.4], "bonds_at_the_saddle": "C–O 2.01 Å", "log10_prefactor": 12.7}, {"step": "HCHO* → HCHO(g)", "times": "9/8", "values": "as above"}]}]}, "competing_reactions": {"fastest_steps_of_each_reactant_and_ligand": {"MoO2(acac)2*": [{"step": "MoO2(acac)2* → MoO2(CH3C(O)CHC(CH2)O)(acac)* + H*", "rev-vdW-DF2": [-1.27, 0.3, 10.7, 11.1, 11.4], "r²SCAN+rVV10": [-1.42, 0.31, 10.6, 11.0, 11.3], "optB88-vdW": [-1.08, 0.34, 10.3, 10.8, 11.1], "RPBE": [-0.53, 0.34, 10.4, 10.8, 11.1], "bonds_at_the_saddle": "C–H 1.55 Å", "log10_prefactor": 13.8}, {"step": "MoO2(acac)2* → MoO2(acac)* + acac*", "values": "as above"}, {"step": "MoO2(acac)2* → MoO(acac)2* + O*", "note": "Its top isn't a converged saddle, but is held where a learned potential's was.", "rev-vdW-DF2": [-0.91, 0.5, 7.4, 8.4, 9.2], "r²SCAN+rVV10": [-0.94, 0.49, 7.4, 8.4, 9.2], "optB88-vdW": [-0.79, 0.5, 7.4, 8.4, 9.1], "RPBE": [-0.48, 0.51, 7.2, 8.3, 9.0], "log10_prefactor": 12.8}, {"step": "MoO2(acac)2* → MoO2(acac)2(g)", "rev-vdW-DF2": [6.98, 6.98, -52.7, -39.5, -30.3], "r²SCAN+rVV10": [7.83, 7.83, -61.8, -47.0, -36.7], "optB88-vdW": [6.87, 6.87, -51.6, -38.6, -29.5], "RPBE": [3.45, 3.45, -15.1, -8.5, -3.9], "log10_prefactor": 21.8}], "Al(CH3)3*": [{"step": "Al(CH3)3* → Al(CH3)2* + CH3*", "values": "as above"}, {"step": "Al(CH3)3* → Al(CH3)3(g)", "rev-vdW-DF2": [3.1, 3.1, -13.4, -7.7, -3.8], "r²SCAN+rVV10": [3.61, 3.61, -18.8, -12.2, -7.6], "optB88-vdW": [2.94, 2.94, -11.6, -6.3, -2.5], "RPBE": [1.87, 1.87, -0.2, 3.1, 5.5], "log10_prefactor": 19.6}], "acac*": [{"step": "acac* → CH3C(O)CHC(CH2)O* + H*", "values": "as above"}, {"step": "acac* + O* → CH3C(O)CHC(CH2)O* + OH*", "rev-vdW-DF2": [0.25, 0.78, 5.5, 6.7, 7.5], "r²SCAN+rVV10": [0.14, 0.81, 5.3, 6.5, 7.4], "optB88-vdW": [0.22, 0.84, 4.9, 6.2, 7.1], "RPBE": [0.14, 0.84, 4.9, 6.2, 7.1], "bonds_at_the_saddle": "C–H 1.47 Å, H–O 1.31 Å", "log10_prefactor": 13.6}], "CH3*": [{"step": "CH3* → CH2* + H*", "values": "as above"}, {"step": "CH3* + O* → CH2* + OH*", "rev-vdW-DF2": [0.54, 1.06, 2.6, 4.4, 5.6], "r²SCAN+rVV10": [0.56, 1.12, 1.9, 3.8, 5.1], "optB88-vdW": [0.54, 1.12, 2.0, 3.9, 5.2], "RPBE": [0.34, 0.98, 3.5, 5.1, 6.2], "bonds_at_the_saddle": "C–H 1.47 Å, H–O 1.28 Å", "log10_prefactor": 13.7}, {"step": "CH3* → CH3(g)", "rev-vdW-DF2": [2.44, 2.44, -8.8, -4.5, -1.4], "r²SCAN+rVV10": [2.43, 2.43, -8.7, -4.4, -1.3], "optB88-vdW": [2.38, 2.38, -8.2, -3.9, -1.0], "RPBE": [1.88, 1.88, -2.9, 0.5, 2.8], "log10_prefactor": 17.0}]}, "the_precursor_alone": {"about": "One dose and purge of the precursor on the clean face at 400 °C, in rev-vdW-DF2's simulation.", "gases_given_off_less_taken_up_per_nm2": {"H2(g)": 18, "CO(g)": 15, "MoO2(acac)2(g)": -2.6}, "left_on_each_nm2": {"C2*": 5.2, "Mo*": 0.97, "O*": 0.32, "CC(C)O*": 0.28, "MoO2*": 0.051}, "one_of_its_routes": "MoO2(acac)2(g) → Mo(s) + 6 CO(g) + 7 H2(g) + 2 C2*", "steps": [{"step": "MoO2(acac)2(g) → MoO2(acac)2*", "values": "as above"}, {"step": "MoO2(acac)2* → MoO2(acac)* + acac*", "values": "as above"}, {"step": "MoO2(acac)* → MoO2* + acac*", "values": "as above"}, {"step": "acac* → CH3C(O)CHC(CH2)O* + H*", "times": "2", "values": "as above"}, {"step": "CH3C(O)CHC(CH2)O* → CH2C(O)CHC(CH2)O* + H*", "times": "2", "values": "as above"}, {"step": "CH2C(O)CHC(CH2)O* → CH2C(O)CHC(CH)O* + H*", "times": "2", "values": "as above"}, {"step": "CH2C(O)CHC(CH)O* → CH2C(O)CHC(C)O* + H*", "times": "2", "values": "as above"}, {"step": "CH2C(O)CHC(C)O* → CHC(O)CHC(C)O* + H*", "times": "2", "values": "as above"}, {"step": "CHC(O)CHC(C)O* → CC(O)CHC(C)O* + H*", "times": "2", "values": "as above"}, {"step": "CC(O)CHC(C)O* → CC(O)CHCO* + C*", "times": "2", "values": "as above"}, {"step": "CC(O)CHCO* → CHC(C)O* + CO*", "times": "2", "values": "as above"}, {"step": "CHC(C)O* → CC(C)O* + H*", "times": "2", "values": "as above"}, {"step": "MoO2* → MoO* + O*", "values": "as above"}, {"step": "MoO* → Mo(s) + O*, as at a kink, with no saddle by assumption", "values": "as above"}, {"step": "2 H* → H2*", "times": "7", "rev-vdW-DF2": [0.9, 1.0, 2.9, 4.7, 6.0], "r²SCAN+rVV10": [1.05, 1.12, 1.6, 3.7, 5.1], "optB88-vdW": [0.91, 1.03, 2.6, 4.5, 5.8], "RPBE": [0.9, 1.0, 2.9, 4.7, 6.0], "bonds_at_the_saddle": "H–H 1.21 Å", "log10_prefactor": 13.5}, {"step": "H2* → H2(g)", "times": "7", "rev-vdW-DF2": [0.22, 0.22, 12.4, 12.7, 12.9], "r²SCAN+rVV10": [0.3, 0.3, 11.6, 12.0, 12.3], "optB88-vdW": [0.19, 0.19, 12.8, 13.0, 13.1], "RPBE": [0.03, 0.03, 13.0, 13.1, 13.1], "log10_prefactor": 14.7}, {"step": "CC(C)O* + O* → CC(O)CO*", "times": "2", "values": "as above"}, {"step": "CC(O)CO* → CCO* + CO*", "times": "2", "values": "as above"}, {"step": "CCO* → C2* + O*", "times": "2", "values": "as above"}, {"step": "C* + O* → CO*", "times": "2", "values": "as above"}, {"step": "CO* → CO(g)", "times": "6", "rev-vdW-DF2": [2.03, 2.03, -5.0, -1.3, 1.3], "r²SCAN+rVV10": [2.18, 2.18, -6.6, -2.6, 0.1], "optB88-vdW": [1.92, 1.92, -3.8, -0.3, 2.1], "RPBE": [1.42, 1.42, 1.5, 4.0, 5.8], "log10_prefactor": 16.6}]}, "by_thermodynamics": {"about": "Each reactant's most favourable overall reaction by itself or with the film, whatever its rate, among the calculated solids and this network's gases, by rev-vdW-DF2's free energy at 300 °C.", "MoO2(acac)2": {"reaction": "22 Mo(s) + MoO2(acac)2(g) → 10 Mo2C(s) + 3 MoO2(s) + 7 H2(g)", "electronic energy, and free energy at 200, 300 and 400 °C with each gas at 1 bar, in eV": {"rev-vdW-DF2": [-9.83, -14.19, -14.71, -15.26], "r²SCAN+rVV10": [-9.15, -13.51, -14.02, -14.58], "optB88-vdW": [-9.86, -14.22, -14.74, -15.29], "RPBE": [-4.79, -9.15, -9.66, -10.22]}, "agreement": "The functionals agree on the sign at 300 °C, where they differ by up to 5.08 eV, or 38% of its mean size."}, "Al(CH3)3": {"reaction": "9 Mo(s) + Al(CH3)3(g) → Mo3Al(s) + 3 Mo2C(s) + 9/2 H2(g)", "electronic energy, and free energy at 200, 300 and 400 °C with each gas at 1 bar, in eV": {"rev-vdW-DF2": [-1.52, -3.78, -4.08, -4.39], "r²SCAN+rVV10": [-1.05, -3.31, -3.6, -3.91], "optB88-vdW": [-1.21, -3.47, -3.77, -4.08], "RPBE": [-0.38, -2.64, -2.94, -3.25]}, "agreement": "The functionals agree on the sign at 300 °C, where they differ by up to 1.14 eV, or 32% of its mean size."}}, "decomposition_in_the_gas": {"method": "Single points in Gaussian bases in our DFT code, on PBE0-D3(BJ) structures, for the single steps that a search with the learned potential OrbMol-v2 found likeliest. Saddles have transition-state theory's rates, and bonds that break without one a ceiling, from rejoining at every collision. The rates are for 10 Pa of the vapour in 100 Pa of N2, and are forward ones alone, so less is lost where the products rejoin. Surfaces, chains and routes of several steps aren't counted, and can be far faster. Against 5 measured rates of silanes' and aluminium alkyls' eliminations at high pressure, the rates were off by a mean factor of 18.1 in ωB97M-V, 19.8 in PBE0-D3(BJ) and 86.0 in r²SCAN-D4. As free-energy barriers, in ωB97M-V, 8 differences between them of over 0.2 eV (0.68 on average) were 29% off, and 100% had the right sign. So ωB97M-V missed our pass mark (tenfold, with differences under 50% off and 85% right in sign). No transition metal's rate was checked, nor the slowing at low pressure. These rates aren't in the simulation.", "MoO2(acac)2": {"fastest_at_400_°C": "MoO2(acac)2 → MoO2(CH3C(O)CHC(CH2)O) + Hacac", "log10 of the calculated channels' forward rate per second at 200, 300 and 400 °C": {"ωB97M-V": [-7.6, -4.1, -1.4], "PBE0-D3(BJ)": [-6.2, -2.9, -0.6], "r²SCAN-D4": [-5.9, -2.7, -0.4], "ωB97M(2)": [-8.1, -4.5, -2.0], "CCSD(T)": [-8.0, -4.4, -1.9]}}, "Al(CH3)3": {"fastest_at_400_°C": "Al(CH3)3 → Al(CH3)2 + CH3", "log10 of a ceiling on the calculated channels' forward rate per second at 200, 300 and 400 °C": {"ωB97M-V": [-21.6, -14.8, -9.9], "PBE0-D3(BJ)": [-18.9, -12.6, -8.1], "r²SCAN-D4": [-17.6, -11.4, -7.1], "ωB97M(2)": [-21.1, -14.3, -9.6], "CCSD(T)": [-20.3, -13.7, -9.0]}}}}, "simulated_growth": {"about": "Simulated every 25 °C. Growth is the metal's atoms a nm² in the last cycle, and counts from 0.15. It's unlimited, as in chemical vapour deposition, if it's over 30 or if a dose of the precursor by itself still deposits over a quarter as much after 200 to 1,900 s of it, on the shared steps, which lack any traps or routes that this cycle's add. That deposit may then still be changing, by tenfold or more. What one reactant deposits otherwise is named at about that share, and etching is a net loss of the metal. Such rates assume an endless supply of gas. Self-limited growth needn't be saturated, since the cycle may clear the residues that stop a reactant by itself. A window is where growth is self-limited, the metal's share of the deposit is within 9 at.% of the film's, the precursor doesn't go on depositing with its residues, and no foreign solid is named. One is named only if it's favoured at the end of every dose (in unlimited growth, of the precursor's), among the elements and the incomplete set of compounds, nearly all binary, that were calculated. The face also has to hold over one atom a nm² of each of its foreign elements, even if only in whole ligands, so a solid may be favoured within a window too. Of several, the one that gains most for each of its atoms is named, though another may be more stable. All four functionals put every checked deposition from a halide, a carbonyl or RuO4 too far uphill, by about half of its enthalpy's mean size, so a lack of growth, or etching, may be false even where they agree.", "doubt": "As the precursor lands, a ligand already lets go of much of its hold on the metal, so its binding includes that, and its first barriers aren't those of the whole molecule. Whether a search finds such a form is partly chance, and can make similar precursors' binding differ by over 2 eV. The precursor's carbon has no sink in the model's main runs, so any that stays shuts the face, and limits the growth by assumption. A lack of deposition by the precursor alone, or a window's upper end, is therefore no sign that it's stable. In the other limit, if its carbon can also become graphite with no barrier, which may be too easy, the precursor alone first goes on depositing at 475 °C in rev-vdW-DF2. Only bare C atoms and chains become graphite, so any other fragments can jam the face, and delay that by over 100 K.", "rev-vdW-DF2": {"outcomes": {"50 to 450 °C": "no growth of Mo, with solid C favoured", "475 to 500 °C": "no growth of Mo, with solid C favoured; the co-reactant by itself, from the clean face, goes on depositing its own metal", "525 to 550 °C": "the cycles deposit an excess of the co-reactant's metal, with solid C favoured; the co-reactant by itself, from the clean face, goes on depositing its own metal", "575 °C": "no growth of Mo, with solid C favoured; the co-reactant by itself, from the clean face, goes on depositing its own metal", "600 to 650 °C": "the cycles deposit an excess of the co-reactant's metal, with solid C favoured; the co-reactant by itself, from the clean face, goes on depositing its own metal"}, "°C": [100, 150, 200, 250, 300, 350, 400], "Mo in a cycle": [0, 0, 0, 0, 0, 0, 0], "Al in a cycle": [0, 0, 0, 0, 0, 0, 0.049], "Mo from the precursor alone, with no sink for its carbon": [0, 0, 0, 0, 0.014, 0, 0], "Mo from the precursor alone, if its residues can form solids, and its carbon graphite, with no barrier": [0.02, 0, 0, 0.011, 0, 0, 0], "still_changing_in_the_last_cycle": "475 to 650 °C", "C left in broken ligands by its first dose": [14, 12, 11, 8.5, 7.8, 8.1, 11], "at_400_°C_where_the_cycles_give_no_growth": {"left_on_each_nm2": {"Al*": 14, "Al(CH3)*": 6.4, "C2*": 6.1, "Mo*": 0.97}}}, "r²SCAN+rVV10": {"outcomes": {"50 to 250 °C": "no growth of Mo, with solid C favoured", "275 to 350 °C": "no growth of Mo, with solid Al2O3 favoured", "375 °C": "no growth of Mo, with solid C favoured", "400 to 425 °C": "no growth of Mo, with solid C favoured; the co-reactant by itself, from the clean face, goes on depositing its own metal", "450 to 650 °C": "the cycles deposit an excess of the co-reactant's metal, with solid C favoured; the co-reactant by itself, from the clean face, goes on depositing its own metal"}, "°C": [100, 150, 200, 250, 300, 350, 400], "Mo in a cycle": [0, 0, 0, 0, 0, 0, 0], "Al in a cycle": [0, 0, 0, 0, 0, 0.041, 0.33], "Mo from the precursor alone, with no sink for its carbon": [0, 0, 0, -0.0057, 0.011, 0, 0], "Mo from the precursor alone, if its residues can form solids, and its carbon graphite, with no barrier": [0, 0.017, 0, 0, 0.025, 0, 0], "atoms from Al(CH3)3 alone, in one dose after a long exposure of the clean face": [0, 0, 0, 0, 0.0075, 0.052, 0.34], "still_changing_in_the_last_cycle": "450 to 650 °C", "C left in broken ligands by its first dose": [9.1, 14, 13, 11, 8.8, 8.2, 8.8], "at_400_°C_where_the_cycles_give_no_growth": {"left_on_each_nm2": {"Al*": 14, "C2*": 5.5, "Al(CH3)*": 3.8, "AlO*": 2.6}}}, "optB88-vdW": {"outcomes": {"50 to 425 °C": "no growth of Mo, with solid C favoured", "450 to 500 °C": "no growth of Mo, with solid C favoured; the co-reactant by itself, from the clean face, goes on depositing its own metal", "525 to 650 °C": "the cycles deposit an excess of the co-reactant's metal, with solid C favoured; the co-reactant by itself, from the clean face, goes on depositing its own metal"}, "°C": [100, 150, 200, 250, 300, 350, 400], "Mo in a cycle": [0, 0, 0, 0, 0, 0, 0], "Al in a cycle": [0, 0, 0, 0, 0, 0, 0.038], "Mo from the precursor alone, with no sink for its carbon": [0.011, 0, 0, 0.012, 0, 0, 0], "Mo from the precursor alone, if its residues can form solids, and its carbon graphite, with no barrier": [0.022, 0.015, 0, 0.081, 0.63, 2.9, 1.7], "still_changing_in_the_last_cycle": "500 to 650 °C", "C left in broken ligands by its first dose": [14, 13, 11, 8.2, 7.8, 9.1, 12], "at_400_°C_where_the_cycles_give_no_growth": {"left_on_each_nm2": {"Al*": 14, "Al(CH3)*": 6.8, "C2*": 4.2, "CC(C)O*": 1.6}}}, "RPBE": {"outcomes": {"50 to 575 °C": "no growth of Mo, with solid C favoured", "600 to 650 °C": "no growth of Mo, with solid C favoured; the co-reactant by itself, from the clean face, goes on depositing its own metal"}, "°C": [100, 150, 200, 250, 300, 350, 400], "Mo in a cycle": [0, 0, 0, 0, 0, 0, 0], "Al in a cycle": [0, 0, 0, 0, 0, 0.012, 0.062], "Mo from the precursor alone, with no sink for its carbon": [0, 0, 0, 0, 0.023, 0, 0], "Mo from the precursor alone, if its residues can form solids, and its carbon graphite, with no barrier": [0, 0, 0, 0, 0.021, 0.55, 1.6], "still_changing_in_the_last_cycle": "75, 400 to 550 and 600 to 625 °C", "C left in broken ligands by its first dose": [7.0, 6.8, 7.6, 6.9, 6.7, 6.5, 7.3], "at_400_°C_where_the_cycles_give_no_growth": {"left_on_each_nm2": {"Al*": 14, "C2*": 5.8, "Al(CH3)*": 4.0, "AlO*": 2.1}}}, "rev-vdW-DF2, if every adsorbate crowds every other": {"50 °C": "no growth of Mo, with solid MoC favoured", "75 to 275 °C": "no growth of Mo, with solid C favoured", "300 °C": "no growth of Mo, with solid Al2O3 favoured", "325 to 650 °C": "no growth of Mo, with solid C favoured"}}, "one_simulated_cycle": {"about": "Cycle 100 of rev-vdW-DF2's simulation at 400 °C, on each nm². Only the largest amounts are given.", "doses": [{"dose": "MoO2(acac)2", "gases_given_off_less_taken_up": {"CH3(g)": 0.041}, "left_after_its_purge": {"Al*": 14, "Al(CH3)*": 6.3, "C2*": 6.1, "Mo*": 0.97, "AlO*": 0.42, "CC(C)O*": 0.28}}, {"dose": "Al(CH3)3", "gases_given_off_less_taken_up": {"CH3(g)": 0.099, "Al(CH3)3(g)": -0.049}, "left_after_its_purge": {"Al*": 14, "Al(CH3)*": 6.4, "C2*": 6.1, "Mo*": 0.97, "AlO*": 0.42, "CC(C)O*": 0.28}}]}, "simulated_window_up_to_400_°C": {"rev-vdW-DF2": "none", "r²SCAN+rVV10": "none", "optB88-vdW": "none", "RPBE": "none", "agreement": "No functional has one.", "rev-vdW-DF2, if every adsorbate crowds every other": "none", "rev-vdW-DF2, if the steps whose tops weren't found have no barrier": "none"}}